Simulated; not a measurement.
{"material": "amorphous Sb₃₈Ge₃₂Se₃₀", "family": "selector and phase-change alloys", "design": {"base": "Se", "second": "Ge", "second_percent": 32, "third": "Sb", "third_percent": 38, "fourth": null, "fourth_percent": 0}, "nominal_atomic_percent": {"Ge": 32.0, "Sb": 38.0, "Se": 30.0}, "method": "One cell of this glass, which learned potentials quenched from the melt and DFT then relaxed. One cell's values scatter about the glass's. The melts were cooled under a load, which was chosen to bring six trial glasses near their measured densities. So fast a quench leaves more disorder than a real glass has, and the composition may really crystallise or unmix. The cells were relaxed in r²SCAN+rVV10 at one k-point, without spin, first by VASP and then more tightly by our DFT code, which moved this cell's atoms by up to 0.09 Å. The density, the neighbours, the spectrum and HSE06's levels are our DFT code's, of the cells as it left them. The moduli, the formation energy and any dielectric constant are VASP's, of the cells as VASP had left them. A cell counts as relaxed if no force is over 0.15 eV/Å. A learned potential proposes how the ions follow a strain or a field, and directions in which it slides are pinned. That can leave one cell's modulus a fifth too high. The moduli are Voigt's averages, an upper bound. Neighbours are counted within 0.4 Å of the sum of their covalent radii but not across four-membered rings, and their means are over the atoms. The mean bond length averages each kind of bond's median. The formation energy is from the elements' crystals and molecules, whose runs had their own cutoff and k-meshes, with no correction. The electrons' responses are plain r²SCAN's. The spectrum is our DFT code's, of independent electrons on a 2×2×2 mesh, with the empty bands raised by HSE06's shift. Tauc's line is fitted where α is 100,000 to 400,000 per cm. The index is at 1550 nm, from that spectrum alone. The index leaves out the defects' absorption, below the Tauc gap or under 0.25 eV in r²SCAN. A nearly gapless cell's index can be a fifth from the others'. In plain r²SCAN this cell's gap is 0.37 eV at Γ, but 0.16 eV on the spectrum's mesh, so a gap at Γ overstates its band gap.", "check_against_measurements": {"summary": "Against measurements on chalcogenide films and glasses, this method's mean error, and its root-mean-square error in a change, were: density 3% low and 4% (32 cases, and 1 with no value); Young's modulus 14% low and 20% (32 cases); index 7% high and 11% (18 cases); dielectric constant κ 4% high and 24% (8 cases, and 2 with no value); Tauc gap 22% low and 29% (27 cases). Over amorphous materials of all sorts, they were 1% high and 2% for 50 bond lengths, and 1% high and 13% for 53 coordination numbers. Between like materials the Tauc gap did no better than predicting no change. There were too few cases to judge dielectric constant κ. No formation energy or thermal conductivity was compared. The check didn't have our DFT code's relaxation, spectra and levels, so the errors with those are untested.", "properties": {"density": {"bar": "met", "least_change_taken_as_resolved": "10%"}, "Young's modulus": {"bar": "missed, with an error in a change of 20%, against a bar of 13% and 44% for predicting no change", "least_change_taken_as_resolved": "22%"}, "refractive index": {"bar": "missed, with an error in a change of 11%, against a bar of 3.5% and 22% for predicting no change", "least_change_taken_as_resolved": "13%"}, "mean bond length": {"bar": "missed, with an error in a change of 2.7% among films, against a bar of 2% and 22% for predicting no change", "least_change_taken_as_resolved": "4%"}, "mean coordination number": {"bar": "missed, with an error in a change of 13% (15% among films), against a bar of 10% and 69% for predicting no change", "least_change_taken_as_resolved": "17%"}}, "failed": {"Tauc gap, between like materials": "an error in a change of 29%, against a bar of 9% and 24% for predicting no change"}}, "atoms_in_the_cell": {"Ge": 32, "Sb": 38, "Se": 30}, "density_g_per_cm3": 5.422, "youngs_modulus_gpa": null, "mean_coordination": 3.08, "mean_bond_length_angstrom": 2.634, "formation_energy_ev_per_atom": 0.007, "refractive_index": 4.762, "tauc_gap_ev": 0.508, "bulk_modulus_gpa": null, "shear_modulus_gpa": null, "hse06_gap_between_levels_at_gamma_ev": 0.535, "failures": ["It gave no response to a field. As VASP had left it, its gap in r²SCAN is under 0.25 eV, which is too narrow for a finite field."], "structure_from_the_learned_potential": {"cubic_cell_side_angstrom": 14.145, "positions_angstrom": {"Ge": [[4.202, 0.479, 4.399], [7.025, 9.811, 10.572], [0.183, 7.025, 10.175], [3.955, 3.098, 10.053], [8.639, 2.228, 14.013], [12.388, 13.19, 12.942], [14.014, 10.134, 12.106], [4.8, 10.342, 7.103], [9.356, 2.803, 6.97], [9.27, 5.25, 6.299], [7.197, 13.02, 5.505], [12.126, 2.326, 9.21], [11.61, 9.401, 0.656], [8.614, 12.816, 8.597], [6.051, 3.991, 8.953], [13.493, 1.778, 0.816], [8.243, 1.215, 5.379], [3.253, 2.524, 14.026], [5.181, 8.874, 9.213], [9.454, 10.004, 13.632], [2.386, 7.079, 2.998], [5.811, 10.896, 13.746], [0.452, 8.445, 6.879], [11.404, 0.126, 5.5], [10.409, 3.745, 0.747], [0.599, 0.734, 4.29], [5.929, 6.519, 8.547], [6.858, 3.022, 4.573], [11.371, 6.638, 5.748], [6.313, 7.071, 4.628], [8.305, 2.846, 9.195], [2.548, 10.358, 0.059]], "Sb": [[1.849, 10.697, 4.658], [4.945, 7.848, 2.485], [7.301, 9.022, 6.172], [7.791, 0.511, 10.404], [3.066, 8.873, 10.938], [5.759, 5.313, 1.409], [4.512, 6.065, 6.322], [10.335, 3.638, 10.756], [14.125, 13.123, 8.332], [6.766, 3.128, 12.336], [11.108, 7.979, 11.398], [0.935, 1.296, 6.917], [11.126, 3.909, 3.323], [0.234, 3.027, 10.46], [10.46, 7.703, 3.465], [1.014, 0.245, 10.755], [1.982, 3.872, 8.332], [12.781, 6.206, 2.774], [5.472, 5.644, 12.739], [11.934, 10.601, 10.416], [10.067, 1.068, 12.084], [3.553, 0.139, 7.248], [2.927, 4.421, 12.178], [3.858, 0.456, 10.193], [8.302, 8.074, 12.168], [7.257, 0.405, 1.262], [5.041, 3.251, 6.494], [10.597, 12.125, 6.902], [3.343, 3.889, 2.159], [8.185, 5.227, 3.835], [13.929, 5.852, 6.415], [8.453, 7.154, 8.038], [12.236, 6.834, 14.128], [11.855, 6.281, 9.179], [5.225, 0.871, 13.243], [0.719, 7.666, 12.738], [8.906, 11.126, 4.771], [12.003, 2.627, 6.547]], "Se": [[5.688, 1.986, 2.695], [2.607, 11.897, 7.502], [12.52, 3.513, 13.643], [2.848, 8.706, 6.045], [4.525, 8.86, 13.31], [8.863, 10.497, 9.202], [0.486, 9.258, 9.176], [4.185, 12.133, 0.747], [11.572, 9.998, 2.934], [11.81, 14.103, 9.385], [7.755, 10.763, 1.005], [1.025, 8.965, 2.706], [2.324, 6.365, 9.252], [6.237, 11.839, 11.629], [1.657, 5.399, 4.709], [1.356, 0.982, 13.958], [6.334, 12.683, 7.718], [13.691, 10.338, 5.792], [11.606, 8.298, 7.504], [13.114, 13.182, 4.216], [10.26, 11.867, 12.243], [13.347, 11.053, 0.103], [2.328, 13.909, 3.01], [2.018, 11.319, 11.772], [11.907, 0.049, 1.008], [5.395, 12.549, 4.035], [1.764, 5.722, 1.109], [9.637, 5.871, 0.049], [13.899, 2.69, 3.017], [9.844, 0.645, 3.717]]}}, "structure_relaxed_by_dft": {"cubic_cell_side_angstrom": 14.185, "positions_angstrom": {"Ge": [[4.189, 0.745, 4.338], [7.196, 9.887, 10.569], [0.261, 6.716, 10.218], [3.945, 2.983, 10.083], [8.672, 1.978, 14.092], [12.5, 13.239, 12.983], [0.019, 10.054, 12.183], [5.008, 10.457, 7.126], [9.375, 2.977, 6.991], [9.206, 5.393, 6.304], [7.201, 13.27, 5.501], [12.141, 2.335, 9.266], [11.752, 9.473, 0.607], [8.695, 12.928, 8.601], [5.993, 3.89, 8.937], [13.364, 1.747, 0.874], [8.295, 1.388, 5.396], [3.176, 2.379, 14.136], [5.332, 8.947, 9.23], [9.646, 10.141, 13.58], [2.211, 6.992, 3.178], [5.945, 10.902, 13.786], [0.489, 8.446, 6.894], [11.443, 0.229, 5.517], [10.212, 3.747, 0.726], [0.583, 0.816, 4.25], [6.034, 6.451, 8.877], [6.848, 3.13, 4.551], [11.34, 6.66, 5.633], [6.321, 7.332, 4.695], [8.299, 2.85, 9.201], [2.709, 10.137, 0.103]], "Sb": [[1.644, 10.729, 4.583], [4.717, 7.829, 2.607], [7.46, 9.292, 6.128], [7.826, 0.546, 10.446], [3.343, 8.784, 11.065], [5.61, 5.319, 1.548], [4.716, 6.32, 6.529], [10.313, 3.668, 10.792], [0.049, 13.181, 8.234], [6.757, 2.872, 12.48], [11.26, 8.02, 11.284], [0.931, 1.392, 6.893], [10.916, 4.059, 3.284], [0.257, 2.962, 10.508], [10.44, 7.762, 3.307], [1.038, 0.155, 10.672], [1.968, 3.931, 8.433], [12.775, 6.211, 2.649], [5.596, 5.431, 12.872], [12.293, 10.55, 10.306], [10.163, 1.058, 12.08], [3.563, 0.21, 7.227], [3.026, 4.306, 12.265], [3.868, 0.334, 10.158], [8.545, 8.172, 12.145], [7.294, 0.234, 1.435], [4.96, 3.468, 6.422], [10.591, 12.235, 6.821], [3.247, 3.781, 2.245], [8.097, 5.382, 3.876], [13.869, 5.87, 6.528], [8.51, 7.158, 8.201], [12.315, 6.878, 14.064], [11.249, 6.294, 9.032], [5.185, 0.662, 13.46], [0.74, 7.577, 12.852], [8.883, 11.412, 4.658], [11.985, 2.705, 6.619]], "Se": [[5.899, 2.168, 2.536], [2.608, 12.008, 7.305], [12.367, 3.466, 13.72], [2.786, 8.81, 5.964], [4.798, 8.787, 13.382], [8.989, 10.605, 9.153], [0.478, 9.064, 9.249], [4.258, 11.963, 0.851], [11.537, 10.102, 2.876], [11.885, 14.144, 9.42], [7.922, 10.786, 0.968], [0.816, 8.832, 2.76], [2.628, 6.308, 9.553], [6.41, 11.897, 11.705], [1.625, 5.332, 4.893], [1.167, 0.965, 13.983], [6.375, 12.776, 7.714], [13.625, 10.313, 5.893], [11.532, 8.376, 7.34], [13.187, 13.257, 4.296], [10.47, 11.926, 12.126], [13.516, 11.131, 0.057], [2.332, 14.053, 2.998], [2.19, 11.173, 11.848], [11.828, 14.134, 1.026], [5.391, 12.835, 4.038], [1.677, 5.614, 1.246], [9.254, 5.719, 14.154], [13.775, 2.729, 3.027], [9.899, 0.803, 3.719]]}}, "structure_as_vasp_had_left_it": {"cubic_cell_side_angstrom": 14.197, "positions_angstrom": {"Ge": [[4.206, 0.723, 4.342], [7.174, 9.88, 10.588], [0.261, 6.717, 10.234], [3.963, 3.024, 10.091], [8.688, 1.991, 14.11], [12.49, 13.257, 12.986], [14.191, 10.076, 12.191], [4.94, 10.468, 7.148], [9.384, 2.966, 6.999], [9.219, 5.387, 6.302], [7.214, 13.248, 5.507], [12.162, 2.352, 9.283], [11.746, 9.476, 0.605], [8.686, 12.933, 8.627], [6.024, 3.932, 8.951], [13.386, 1.754, 0.859], [8.309, 1.359, 5.405], [3.187, 2.396, 14.141], [5.3, 8.954, 9.248], [9.63, 10.127, 13.589], [2.242, 7.014, 3.162], [5.92, 10.893, 13.807], [0.491, 8.458, 6.908], [11.459, 0.212, 5.532], [10.247, 3.748, 0.733], [0.59, 0.817, 4.257], [6.034, 6.489, 8.811], [6.867, 3.111, 4.553], [11.356, 6.65, 5.628], [6.336, 7.29, 4.686], [8.312, 2.855, 9.215], [2.661, 10.18, 0.092]], "Sb": [[1.679, 10.751, 4.588], [4.756, 7.846, 2.591], [7.38, 9.278, 6.16], [7.816, 0.553, 10.472], [3.296, 8.794, 11.073], [5.631, 5.311, 1.552], [4.671, 6.298, 6.493], [10.327, 3.689, 10.805], [0.049, 13.204, 8.251], [6.769, 2.883, 12.491], [11.267, 8.007, 11.286], [0.941, 1.403, 6.905], [10.993, 4.035, 3.292], [0.274, 2.994, 10.518], [10.438, 7.752, 3.299], [1.051, 0.181, 10.69], [1.981, 3.953, 8.425], [12.807, 6.232, 2.653], [5.615, 5.455, 12.886], [12.258, 10.566, 10.324], [10.177, 1.066, 12.088], [3.582, 0.213, 7.245], [3.031, 4.343, 12.277], [3.897, 0.366, 10.182], [8.536, 8.148, 12.146], [7.312, 0.227, 1.431], [4.986, 3.445, 6.441], [10.609, 12.232, 6.865], [3.251, 3.788, 2.252], [8.13, 5.358, 3.86], [13.897, 5.873, 6.526], [8.53, 7.197, 8.17], [12.322, 6.881, 14.071], [11.299, 6.295, 9.011], [5.193, 0.662, 13.466], [0.737, 7.598, 12.87], [8.895, 11.35, 4.708], [12.003, 2.703, 6.626]], "Se": [[5.89, 2.144, 2.546], [2.601, 12.027, 7.352], [12.391, 3.473, 13.711], [2.806, 8.822, 5.981], [4.739, 8.792, 13.408], [8.971, 10.602, 9.171], [0.458, 9.078, 9.264], [4.241, 11.989, 0.847], [11.539, 10.097, 2.881], [11.902, 14.169, 9.45], [7.904, 10.761, 0.974], [0.861, 8.876, 2.751], [2.631, 6.335, 9.538], [6.394, 11.892, 11.724], [1.645, 5.349, 4.873], [1.183, 0.968, 13.994], [6.371, 12.788, 7.722], [13.66, 10.331, 5.886], [11.553, 8.383, 7.328], [13.208, 13.263, 4.301], [10.451, 11.934, 12.143], [13.504, 11.147, 0.062], [2.338, 14.064, 2.996], [2.161, 11.205, 11.841], [11.842, 14.161, 1.029], [5.412, 12.818, 4.028], [1.693, 5.634, 1.236], [9.281, 5.732, 0.003], [13.804, 2.74, 3.015], [9.917, 0.777, 3.726]]}}, "notes_on_the_results": {"why_null": "Values of youngs_modulus_gpa, bulk_modulus_gpa and shear_modulus_gpa that aren't known to be sound are left out."}, "run_times": ["melt and quench on a learned NEP in LAMMPS, and an anneal on PET-MAD-S 1.6, 6 runs (100 atoms): 1,027 to 1,711 s each on 4 vCPUs (AMD EPYC).", "r²SCAN+rVV10 relaxation in our DFT code, 6 runs (100 atoms): 102 to 163 s each on 8 vCPUs (AMD EPYC, Intel Xeon).", "r²SCAN optical spectrum and HSE06 levels in our DFT code, 6 runs (100 atoms): 102 to 223 s each on 16 vCPUs (AMD EPYC, Intel Xeon)."]}